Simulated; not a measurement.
{"formula": "CaBi2O4", "space_group": "C2/m", "property": "large polarons", "method": {"name": "r²SCAN, by Fröhlich's model and Feynman's solution of it, from the band masses, the Born charges and the vibrations at Γ", "program": "dft", "known_error": "In our tests on six simple semiconductors and halides, the electrons' coupling lay within 20% of the value that follows from measurements in five (listed by Devreese, arXiv:cond-mat/0004497) and was half of it in CuCl (whose measured phonon we took from memory), and holes, edges of d or f bands and compounds of Pb, Bi or Po weren't tested."}, "notes": ["Spin–orbit coupling is left out. Where an edge is made of the levels of Bi, other than s levels, it can change that carrier's mass severalfold, and the other values change with the mass.", "Masses are in electron masses, at the polar phonons' energy from each band edge, and α is the Fröhlich coupling. The model leaves out short-range forces, which can trap a carrier whatever its α.", "Here k is in the reciprocal vectors of the cell that is given."], "caution": "Some of these results are doubtful; see the notes after them.", "structure": {"cell": {"a": 11.241, "b": 3.519, "c": 6.653, "beta": 112.82}, "sites": [["Ca", "2a", 0, 0, 0], ["Bi", "4i", 0.2131, 0, 0.7294], ["O", "4i", 0.1831, 0, 0.3236], ["O", "4i", 0.368, 0, 0.0434]], "relaxed_in": "r²SCAN", "starting_structure": "a calculated one from the Alexandria database"}, "values": {"electron_frohlich_coupling": 2.13, "electron_polaron_binding_meV": 113, "electron_polaron_mass_m_e": 0.78, "hole_frohlich_coupling": 5.61, "hole_polaron_binding_meV": null, "hole_polaron_mass_m_e": null, "mean_longitudinal_polar_phonon_meV": 51}, "ground_state": {"method": "r²SCAN", "program": "dft", "energy_above_hull_meV_per_atom": 27, "magnetic_order": "none"}, "notes_on_the_results": {"notes": ["ε∞ is 4.58 and ε₀ is 26.1, and 1/ε∞ − 1/ε₀, as a mean over directions, is 0.175. The longitudinal polar modes that screen most lie between 19 and 70 meV. One mean stands for them only roughly.", "Electrons, at the zone-boundary point k = (1, 0, 0): the conductivity mass is 0.50, and α uses ⟨√m⟩² = 0.53. Summed over the polar modes, α is 2.13, and with a mean phonon of 51 meV the length √(ħ/2mω) is 11.8 Å. The polaron is bound by 113 meV, and its mass is 0.78.", "Holes, at a point near k = (0.3, 0, −0.17): the conductivity mass is 3.2, and α uses ⟨√m⟩² = 3.7. Summed over the polar modes, α is 5.61, and with a mean phonon of 51 meV the length √(ħ/2mω) is 4.5 Å. The polaron is bound by 318 meV, and its mass is 32. With the band's anisotropy, the coupling is taken to add to the polaron's mass as α = 6.55 would in a round band. By direction and band, the masses run from about 1.7 to 9.1 or more, so one mass stands for them only roughly. The polaron's binding and mass count as no value, since so strongly coupled a carrier may well trap itself and hop, which a large polaron's model doesn't describe. Another valley at a point near k = (0, 0.31, 0), 0.12 eV further from the gap, is left out.", "The remaining notes are on the crystal's structure and ground state.", "The crystal lies 27 meV per atom above another structure of this formula, one from the Materials Project in space group C2/c.", "Without spin–orbit coupling, a wide gap in r²SCAN of an oxide of Bi is typically within about 10% of the measured edge of absorption."]}, "run_times": {"this_property": ["r²SCAN DFPT Γ-point phonons, permittivity and Born charges with their ground state (7 atoms, 120 k-points, further k-points of its own for the field's response): 20 s on 16 vCPUs (AMD EPYC).", "r²SCAN single point with band energies, 5 runs (7 atoms, 80 k-points): from 8 s (bands at 9 k-points) to 16 s (bands at 196 k-points) on 4 vCPUs (AMD EPYC), summing to 57 s.", "Together these used 9.1 vCPU-minutes."]}}